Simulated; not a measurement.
{"formula": "MnAu3", "space_group": "P6_3/mmc", "property": "electric field gradients and quadrupole couplings", "method": {"name": "r²SCAN", "program": "dft", "known_error": "In our tests on 74 crystals, none a known magnet or with a U, 83 quadrupole couplings lay typically 10% from the measured ones, but small ones can be far off, and in four salts with nearly degenerate d orbitals Fe's Mössbauer splittings were mostly 1.6 to 3 times too large."}, "notes": ["The gradients are for atoms at rest. Vzz is the tensor's principal value of largest size. A coupling is the size of eQVzz/h, for the isotope's tabulated quadrupole moment Q (Stone, IAEA, INDC(NDS)-0833, 2021). The gradients are calculated with harder PAW data than usual, which can change the gradients at elements other than Au by about a tenth.", "Spin–orbit coupling is left out, which can move the gradients at and beside Au. In our tests it moved some heavy elements' by next to nothing, and Bi's in Bi₂Se₃ by over half.", "The remaining notes are on the crystal's structure and ground state.", "r²SCAN can give a metal moments that are too large, or that the real one lacks, and can choose the wrong order."], "caution": "Some of these results are doubtful; see the notes after them.", "structure": {"cell": {"a": 5.756, "c": 4.749}, "sites": [["Mn", "2c", "1/3", "2/3", 0.25], ["Au", "6h", 0.8313, 0.6626, 0.25]], "relaxed_in": "r²SCAN", "starting_structure": "a calculated one from the Materials Project"}, "values": {"sites": {"Mn": {"Vzz_1e21_V_per_m2": -0.73, "asymmetry": 0.2, "isotope": "55Mn", "quadrupole_coupling_size_MHz": 5.85, "highest_NQR_line_MHz": 1.74}}}, "ground_state": {"method": "r²SCAN", "program": "dft", "energy_above_hull_meV_per_atom": 22, "magnetic_order": "antiferromagnetic"}, "notes_on_the_results": {"notes": ["At Au, a coarser mesh of k-points changes the gradient by 7%.", "By Löwdin's projections, Au's d orbitals hold 9.75 electrons, and dxy + dx²−y² − (dxz + dyz)/2 − dz² is 0.00, with z along the axis of Vzz. These counts move charge from anions to cations, so they compare only between sites with like neighbours, and to about 0.03 electron. A positive imbalance makes Vzz more positive, but uneven p orbitals, which aren't counted, often outweigh it.", "At Mn, a coarser mesh of k-points may change the gradient by up to a quarter, or by 0.04 × 10²¹ V/m² where it is small.", "The gradients are those of the magnetic state, whose order, uneven filling of the orbitals or slight distortion can give a site a gradient or an asymmetry that the structure's symmetry forbids. Where it makes a site's atoms differ, the largest is given. Vzz runs from −5.83 to −5.33 at Au. An NQR line leaves out the hyperfine field of that order, which would split it.", "The remaining notes are on the crystal's structure and ground state.", "Another structure of this formula, one from OQMD in space group Pmmn, lies 12 meV per atom below the crystal.", "In its magnetic order, a distortion shifts atoms by up to 0.02 Å, which is averaged out in the structure that is given."]}, "run_times": {"this_property": ["r²SCAN single point with electric field gradients, 2 runs (32 atoms, spin-polarised, 800 eV cutoff): 2.8 min (108 k-points) and 8.2 min (192 k-points) on 16 vCPUs (Intel Xeon).", "r²SCAN single point (32 atoms, 396 k-points, spin-polarised): 10 min on 16 vCPUs (Intel Xeon).", "Together these used 5.7 vCPU-hours."]}}